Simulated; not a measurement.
{"material": "A free film of monoclinic (P2₁/c) Hf0.5Zr0.5O2 with (100) faces, 6 layers of cations thick, at its crystal's own lattice, with 2 × (H2O taken up) on each face of the cell", "series": ["A free film of Hf0.5Zr0.5O2 with faces that come from the fluorite cube's {100}, 6 layers of cations thick, at its crystal's own lattice, with 2 × (H2O taken up) on each face of the cell. What changes is the phase and its face.", "A free film of monoclinic (P2₁/c) Hf0.5Zr0.5O2 with (100) faces, 6 layers of cations thick, at its crystal's own lattice, with both faces ended alike. What changes is the ending.", "A free film of a compound in the phase monoclinic (P2₁/c) with (100) faces, 6 layers of cations thick, at its crystal's own lattice, with 2 × (H2O taken up) on each face of the cell. What changes is the compound.", "A free film of monoclinic (P2₁/c) Hf0.5Zr0.5O2 with (100) faces, 6 layers of cations thick, at its crystal's own lattice, with n × (H2O taken up) on each face of the cell. What changes is the number n."], "method": "Plane-wave PAW DFT in VASP 6.6.1, with static nuclei and a 600 eV cutoff, on a neutral periodic film of Hf6Zr6O28H8 with 14 Å of vacuum and a dipole correction. It was cut from the crystal's r²SCAN+rVV10 structure (indexed on a cell of 5.107, 5.209 and 5.268 Å at 90.0°, 99.2° and 90.0°), with a face of 5.209 × 5.268 Å at 90.0°. Hf and Zr fill alternate planes, which cross the film. Energies are on a 2×2 k-mesh that is shifted off Γ. Levels are on a 2×2 one with Γ, which can miss a band's edge, and so are HSE06's energies, as differences from r²SCAN+rVV10's. One-shot HSE06 is HSE06's energy and levels on r²SCAN+rVV10's orbitals, without self-consistency. There is no vibrational energy, substrate or electrode. The learned potential PET-MAD, with an electrostatic term of ours, relaxed 543 arrangements of a face on 1 cut of the crystal, with the inside held, and then 48 whole films. It also relaxed 8 starts made from the forms that like films take at another thickness or strain, in a smaller cell or in a like compound, or from its own with Hf and Zr exchanged. This film comes from such a start. With steps from PET-MAD, r²SCAN+rVV10 relaxed 8 structures, and this is the lowest that keeps the phase. The others ended +0.05, +0.13, +0.14, +0.15, +0.15, +0.17 and +0.20 eV from it. No larger cell was searched, and no other phase unless this film or a like one fell into it. Every atom was free, with no symmetry. The other functionals' values are single points on that structure and on its crystal's. By our own marks, a film keeps its phase if at most a twentieth of its middle layers' bonds break, as few are new, and as vectors they lie within 0.42 Å of the crystal's on average. A bond that moves by over 1.2 Å counts as broken.", "known_errors": ["r²SCAN+rVV10's adsorption energies of water, with no vibrations, against 10 heats measured on oxides' powders: 39% off on average (our mark is 25%), and 10 are too large in size; the changes between them are 59% off (mark 50%), and 26 of 33 go the right way. This missed our marks.", "r²SCAN+rVV10's adsorption energies of water and ammonia, with no vibrations, against 6 from thermal desorption off single faces of TiO2 and MgO: 24% off on average (our mark is 25%), and 5 are too large in size; the changes between them are 40% off (mark 50%), and 6 of 6 go the right way. This met our marks.", "r²SCAN+rVV10's surface energies with water, against 7 measured on powders: 62% off on average (our mark is 25%), and 0 are too large in size; the changes between them are 92% off (mark 50%), and 13 of 17 go the right way. This missed our marks.", "The crystals' ionisation energies in HSE06, one-shot or self-consistent, against 9 from photoemission on oxides and GaN: 7% off on average (our mark is 10%), and 3 are too large in size; the changes between them are 71% off (mark 50%), and 24 of 27 go the right way. This missed our marks.", "A search with twice the effort, from another seed, found a lower form, by over 0.02 J/m², in 3 of 34 films with an ending or moved ions that keep their phase. The largest gain was 0.09 J/m², or 8% of their mean surface energy.", "The records give the forms so found, but a film with no such start may have missed as much.", "With hydrogen on the faces, the levels depend on which of several nearly tied arrangements is lowest. In 33 of our first 94 watered films with several forms, those within 0.1 eV of each other differed by over 0.5 eV in the vacuum's step, and by up to 1.9 eV, or 30% of an ionisation energy.", "In PBEsol, Quantum ESPRESSO's energies for each area differ from VASP's by 1.1% on average, in 82 of our bare films.", "On average over the 306 of our bare Hf0.5Zr0.5O2 films that had both, one-shot HSE06 differs from self-consistent HSE06 by 0.2% in the energy for each area, +0.05 eV (+0.6%) in the ionisation energy and +0.13 eV (+2.4%) in the gap."], "thickness_at_the_crystal's_density_nm": 1.51, "r²SCAN+rVV10_phase": "Of the 44 bonds that its middle has as cut, it has broken 0, and it has made 0 new. As vectors they lie 0.02 Å from the crystal's. The coordination there is 6.7. So it keeps its phase.", "energies": {"about": "The film's energy over that of its crystal and the gases, for the area of its two faces, so it's their mean. The cell takes up 4 H2O, as free molecules at 0 K.", "surface_energy_J_per_m2": {"r²SCAN+rVV10": -0.134, "r²SCAN": -0.179, "PBEsol": -0.161, "LDA": -0.459, "one-shot HSE06": -0.066, "HSE06": -0.07}, "the_compound's_usual_phase": "monoclinic (P2₁/c)", "the_film's_energy_over_that_phase's_crystal_and_the_gases_meV_per_cation": {"r²SCAN+rVV10": -38.1, "r²SCAN": -51.2, "PBEsol": -46.0, "LDA": -131.1, "one-shot HSE06": -18.7, "HSE06": -20.1}, "coverage": "7.29 × (H2O taken up) per nm²", "energy_of_the_change_from_the_bare_film_eV": {"for": "each (H2O taken up)", "r²SCAN+rVV10": -1.882, "r²SCAN": -1.726, "PBEsol": -1.591, "LDA": -2.035, "one-shot HSE06": -1.527, "HSE06": -1.529, "methods_agree_on_the_sign": "yes"}}, "r²SCAN+rVV10_stress": {"about": "The film's stress beyond its crystal's, as the mean of its two faces. It's positive where a face would shrink, and x is along the cell's first axis.", "surface_stress_N_per_m": {"xx": -0.48, "yy": -2.72, "xy": 0.01}}, "levels_eV": {"the_top's_vacuum_over_the_bottom's": {"r²SCAN+rVV10": 0.0, "r²SCAN": 0.0, "PBEsol": 0.0, "LDA": 0.0, "HSE06": 0.0}, "about_the_edges": "Against the vacuum beside each face. The film's own edges are its last filled and first empty levels, wherever in the film they lie. The crystal's edges are those of the bulk, placed by the mean potential at the middle layers' cations, so they leave out surface states and confinement.", "the_film's_own_edges": {"r²SCAN+rVV10": {"top": {"ionisation_energy": 5.16, "electron_affinity": 0.9}, "bottom": {"ionisation_energy": 5.17, "electron_affinity": 0.9}, "gap": 4.27}, "one-shot HSE06": {"top": {"ionisation_energy": 5.91, "electron_affinity": 0.55}, "bottom": {"ionisation_energy": 5.91, "electron_affinity": 0.55}, "gap": 5.36}, "HSE06": {"top": {"ionisation_energy": 5.85, "electron_affinity": 0.64}, "bottom": {"ionisation_energy": 5.86, "electron_affinity": 0.64}, "gap": 5.21}}, "the_crystal's_edges": {"r²SCAN+rVV10": {"top": {"ionisation_energy": 5.27, "electron_affinity": 1.01}, "bottom": {"ionisation_energy": 5.28, "electron_affinity": 1.01}, "gap": 4.27}, "one-shot HSE06": {"top": {"ionisation_energy": 6.01, "electron_affinity": 0.56}, "bottom": {"ionisation_energy": 6.01, "electron_affinity": 0.56}, "gap": 5.45}, "HSE06": {"top": {"ionisation_energy": 5.96, "electron_affinity": 0.61}, "bottom": {"ionisation_energy": 5.96, "electron_affinity": 0.61}, "gap": 5.35}}, "change_in_the_crystal's_ionisation_energy_from_the_bare_film_as_the_faces'_mean": {"r²SCAN+rVV10": -2.55, "one-shot HSE06": -2.55, "HSE06": -2.61, "methods_agree_on_the_sign": "yes"}}, "r²SCAN+rVV10_structure": {"about": "Coordinations are Hoppe's effective ones, with their weighted bond lengths. An anion's charge is Bader's, with its hydrogens'. A face's anions are those down to 1.2 Å under its outer layer of cations.", "space_group_within_0.05_A": "P2_1", "its_cut_leaves_two_like_faces": true, "the_crystal": {"coordination": 6.7, "bond_A": 2.134, "bader_charge_e": 2.66, "anions": ["4 O on 3 cations at 2.09 Å, -1.31 e", "4 O on 4 cations at 2.20 Å, -1.36 e"]}, "layers_of_cations_from_the_top": {"coordination": [6.8, 6.7, 6.7, 6.7, 6.7, 6.8], "bond_A": [2.129, 2.134, 2.134, 2.134, 2.134, 2.129], "bader_charge_e": [2.69, 2.67, 2.66, 2.66, 2.67, 2.69]}, "spacings_between_them_A": [2.787, 2.268, 2.792, 2.268, 2.787], "their_changes_from_the_crystal's_percent": [-0.2, 0.8, 0.0, 0.8, -0.2], "each_face's_anions_and_any_foreign_ones_inside": {"top": ["2 O on 3 cations at 2.09 Å, -1.30 e", "4 OH on 2 cations at 2.18 Å, -0.70 e"], "bottom": ["2 O on 3 cations at 2.09 Å, -1.30 e", "4 OH on 2 cations at 2.18 Å, -0.70 e"]}, "cell_A": [[5.209, 0.0, 0.0], [0.0, 5.268, 0.0], [0.0, 0.0, 31.1]], "fractional_positions": {"H": "0.3776 0.9423 0.7751; 0.1134 0.4342 0.7748; 0.9260 0.6367 0.7361; 0.5777 0.1351 0.7361; 0.4258 0.0051 0.2640; 0.0777 0.5066 0.2639; 0.6131 0.2074 0.2252; 0.8774 0.6995 0.2249", "O": "0.3125 0.8882 0.7478; 0.1852 0.3841 0.7477; 0.7050 0.2691 0.7338; 0.8002 0.7720 0.7337; 0.1797 0.7624 0.6736; 0.3193 0.2606 0.6731; 0.8236 0.0760 0.6520; 0.6735 0.5747 0.6514; 0.2594 0.0082 0.5896; 0.2453 0.5041 0.5894; 0.7448 0.9819 0.5731; 0.7595 0.4779 0.5730; 0.1574 0.8980 0.5123; 0.3384 0.3967 0.5114; 0.8385 0.2448 0.4886; 0.6575 0.7435 0.4877; 0.2595 0.1637 0.4270; 0.2447 0.6596 0.4269; 0.7452 0.1375 0.4106; 0.7593 0.6334 0.4104; 0.1731 0.0667 0.3487; 0.3235 0.5657 0.3480; 0.8195 0.3814 0.3269; 0.6795 0.8795 0.3264; 0.3000 0.8698 0.2663; 0.2050 0.3726 0.2661; 0.6852 0.2579 0.2523; 0.8122 0.7538 0.2522", "Zr": "0.4671 0.5825 0.7074; 0.9632 0.7489 0.6179; 0.4611 0.7370 0.5448; 0.9611 0.9045 0.4552; 0.4632 0.8926 0.3821; 0.9669 0.0593 0.2926", "Hf": "0.0345 0.0824 0.7074; 0.5394 0.2492 0.6178; 0.0418 0.2369 0.5450; 0.5418 0.4046 0.4550; 0.0395 0.3924 0.3822; 0.5344 0.5593 0.2926"}}, "notes_on_the_results": {"doubts": ["It lies on another cut of the crystal than the one that breaks the fewest bonds, on which it ended higher or left its phase. Like films may lie on either cut, and a difference between them can be mainly due to that.", "The bare film that its change counts from lies on another cut of the crystal, so that change includes rearranging the film from one cut to the other."]}, "run_times": ["a crystal's r²SCAN+rVV10 relaxation in VASP, with steps from PET-MAD (12 atoms): 255 s on 16 vCPUs (AMD EPYC).", "a search of the faces with the learned potential PET-MAD, 5 runs (36 to 48 atoms): 131 to 426 s each on 16 vCPUs (AMD EPYC, Intel Xeon).", "a film's r²SCAN+rVV10 relaxation in VASP, with steps from PET-MAD, 11 runs (36 to 48 atoms): 385 to 761 s each on 16 vCPUs (AMD EPYC, Intel Xeon).", "relaxations with the learned potential PET-MAD, 5 runs (36 to 48 atoms): 20 to 38 s each on 8 vCPUs (AMD EPYC, Intel Xeon).", "a film's single points in VASP, in r²SCAN+rVV10, r²SCAN, PBEsol and the LDA, with Bader's charges by critic2, 2 runs (36 to 48 atoms): 462 to 1,235 s each on 16 vCPUs (Intel Xeon).", "a film's one-shot HSE06 single point in VASP, after one in r²SCAN+rVV10, 2 runs (36 to 48 atoms): 462 to 829 s each on 16 vCPUs (AMD EPYC, Intel Xeon).", "a film's HSE06 single point in VASP, after one in r²SCAN+rVV10, 2 runs (36 to 48 atoms): 2,430 to 4,088 s each on 32 vCPUs (AMD EPYC, Intel Xeon).", "a crystal's single points in VASP, in r²SCAN+rVV10, r²SCAN, PBEsol and the LDA, with Bader's charges by critic2 (12 atoms): 189 s on 8 vCPUs (AMD EPYC).", "a crystal's one-shot HSE06 single point in VASP, after one in r²SCAN+rVV10, 2 runs (12 atoms): 116 to 210 s each on 8 vCPUs (AMD EPYC).", "a crystal's HSE06 single point in VASP, after one in r²SCAN+rVV10 (12 atoms): 523 s on 16 vCPUs (Intel Xeon).", "a crystal's single points in VASP, in r²SCAN+rVV10, r²SCAN, PBEsol and the LDA, with Bader's charges by critic2 (12 atoms): 322 s on 16 vCPUs (AMD EPYC).", "a crystal's HSE06 single point in VASP, after one in r²SCAN+rVV10 (12 atoms): 929 s on 32 vCPUs (AMD EPYC).", "a molecule's r²SCAN+rVV10 relaxation in VASP, and its single points in the other functionals (3 atoms): 457 s on 16 vCPUs (AMD EPYC)."]}